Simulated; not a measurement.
{"formula": "Pb2Ti3O8", "space_group": "C2/m", "property": "point defect", "of": {"defect": "interstitial Ti"}, "method": {"name": "r²SCAN+rVV10 supercell at one k-point, searched from several starting structures in PBEsol, relaxed in VASP, given its energies by single points in our DFT code, corrected for its size, and set against HSE06's band edges", "program": "VASP 6.6.1 for the supercells' structures, with our DFT code for their energies, our DFT code for the band edges and the permittivity, and pydefect 0.10.1 for the correction", "known_error": "This sort of defect wasn't checked systematically, but donors' levels deeper than 0.1 eV were 0.4 eV from measured ones on average, and anion vacancies' 0.6 eV; formation energies were 0.5 eV off for Schottky and Frenkel pairs, nearly all in halides, and a like calculation of neutral oxygen vacancies was 0.8 eV off. All those tests but the oxygen vacancies' had VASP's energies for the supercells, and not our DFT code's. The cells weren't relaxed again in our DFT code, which would usually change the energies only slightly. A capture's relaxation and emission peak are more sensitive to that."}, "notes": ["Charges from +4 to +2 were calculated, in a supercell of 65 atoms whose images lie 9.7 Å apart. There, at one mean-value k-point, away from Γ, VASP relaxed seven defect structures with PBEsol, and then, with r²SCAN+rVV10, the best at each charge that the defect held. A relaxation stops, often at its first step in the second functional, once it is predicted to gain under 4 meV more in the first or 8 meV in the second, and that gain is counted. One that runs out of steps may have up to 50 meV left. The size correction (after Kumagai and Oba) uses a static permittivity of 27 to 83 by axis.", "Where Ti has a partly filled d or f shell, its levels are less sure, since r²SCAN misplaces such a shell.", "Each charge's spin was chosen at a k-point that splits degenerate levels, and in PBEsol unless another came close there, so a higher one may be the true one. Only its likeliest places were calculated, so a lower one may have been missed. Only the nearest neighbours are listed, so longer bonds may be left out. In such a compound of Pb and Ti, HSE06's gap may be too wide as well as too narrow, and the levels' depths err with it. The edges' error also passes into the formation energies of charged states, and of those with a shallow or localised carrier.", "The remaining notes are on the crystal's structure and ground state.", "The gap in r²SCAN+rVV10 is typically 20 to 30% too narrow, by our tests."], "caution": "Some of these results are doubtful; see the notes after them.", "structure": {"cell": {"a": 12.214, "b": 5.999, "c": 5.133, "beta": 109.71}, "sites": [["Pb", "4i", 0.2933, 0, 0.8368], ["Ti", "2a", 0, 0, 0], ["Ti", "4h", 0, 0.2591, 0.5], ["O", "4i", 0.0874, 0, 0.3974], ["O", "4i", 0.4022, 0, 0.5365], ["O", "8j", 0.0905, 0.2273, 0.8908]], "relaxed_in": "r²SCAN+rVV10", "starting_structure": "a calculated one, made by putting other elements into a structure from the Materials Project or the Crystallography Open Database and relaxing it with the learned potential PET-OMat"}, "values": {"host_band_gap_eV": 2.81, "stable_charges": [4, 3, 2], "further_charges_may_be_stable": true, "transition_levels": [{"charges": "+4/+3", "above_valence_band_eV": 2.01, "below_conduction_band_eV": 0.81}, {"charges": "+3/+2", "above_valence_band_eV": null, "below_conduction_band_eV": null}], "formation_energy_with_fermi_level_at_valence_band_top_eV": {"+4": -5.52, "+3": -3.52, "+2": null}, "formation_energy_with_fermi_level_in_mid_gap_eV": 0.11, "growth_for_these_energies": {"favours_the_defect": "most", "chemical_potentials_from_elements_at_0_K_eV": {"Ti": -4.47}, "in_equilibrium_with": ["the phases into which the crystal would decompose, in its place", "elemental Pb", "solid PbTiO₃ from the Materials Project", "solid PbTi₃O₇ from the Materials Project"]}, "opposite_growth": {"chemical_potentials_from_elements_at_0_K_eV": {"Ti": -7.96}, "in_equilibrium_with": ["the phases into which the crystal would decompose, in its place", "O₂ gas at 1000 K and 1 bar", "solid PbTiO₃ from the Materials Project", "solid PbTi₃O₇ from the Materials Project"], "adds_to_formation_energy_eV": 3.5}, "unpaired_electrons": {"+4": 0, "+3": 1}, "capture_of_a_carrier": {"charge_before": 3, "captures": "hole", "zero_phonon_line_eV": 2.01, "relaxation_energy_eV": 0.65, "mean_phonon_energy_meV": 69, "huang_rhys_factor": 9.4, "classical_barrier_to_nonradiative_capture_eV": 0.71, "emission_peak_if_radiative_eV": 1.36, "emission_width_at_300_K_eV": 0.54}}, "ground_state": {"method": "r²SCAN+rVV10", "program": "our DFT code", "energy_above_hull_meV_per_atom": 39, "magnetic_order": "none"}, "notes_on_the_results": {"notes": ["Aligned by the mean electrostatic potential, HSE06's valence-band top lies 0.37 eV below r²SCAN+rVV10's, and its conduction-band bottom 0.57 eV above r²SCAN+rVV10's, whose gap is 1.87 eV with the supercell's settings. These values leave out spin–orbit coupling, which narrows the ground state's gap by 0.06 eV. Unless it is said below, a deep level stays put while those edges move, so its depth changes by that edge's shift.", "The formation energies and levels are from single points in our DFT code with r²SCAN+rVV10, at the same k-point, on the structures that VASP relaxed: the perfect cell's and the defect's at charges of +4, +3 and +2. The elements' energies are our DFT code's too, as the chemical potentials are. The structures, the spins, the orbitals that decide which states count, the band masses and the relaxation that follows a capture are VASP's. So are r²SCAN's own gap and band edges above.", "The level (+3/+2) isn't given: a further electron may well be held like the one before it, but this method can't show how deeply. It isn't known whether the defect can turn negative.", "At a charge of +4, it has 6 O at 1.96 to 2.04 Å. At a charge of +3, with one unpaired electron and 53% of the atoms' spin on one Ti, it has 6 O at 2.00 to 2.04 Å.", "These energies put the crystal 39 meV per atom above its competing phases of other formulas, so it is taken as level with them, which narrows the chemical potentials' range or fixes them. From its element at 0 K, whatever else that would form, it costs 4.47 eV less.", "At a charge of +3 the defect can capture a hole from the valence-band top, which frees 2.01 eV. The atoms then move, by 1.5 amu^½ Å in mass-weighted distance, and give 0.65 eV to phonons, so the emission peaks at 1.36 eV. Of that relaxation, 0.39 eV is the correction for the cell's size, mostly for the ions' polarisation beyond it. The motion and its forces are only those within the cell. By the forces that set off that motion, the phonons' mean energy is 69 meV, and so the Huang–Rhys factor is 9.4. That makes the band 0.50 eV wide at half its height in the cold, and 0.54 eV at 300 K. The two states' parabolas cross 0.71 eV up, which is the classical barrier to capture without light. Any error in HSE06's gap passes into these energies. Stiff modes rule the phonons' mean energy, so the Huang–Rhys factor is a lower bound. This isn't the light of a transition within Ti's own d or f shells, which wasn't calculated. In our tests in GaN, this method's emission peaks were 0.15 to 0.9 eV too low.", "These further numbers aren't settled. By r²SCAN+rVV10's own states, at +4, +3 and +2, (+3/+2) lies 0.75 eV inside the conduction band. A carrier in a wide orbital is counted from its band edge there, and moves with it from r²SCAN to HSE06. The energy of so spread an electron depends on the cell. At its one k-point, the perfect crystal's lowest empty level lies 0.08 eV above the conduction-band bottom.", "Whether a charge more negative than +2 is stable isn't known, since that turns on an energy that this method can't give.", "These numbers aren't settled, and are only for information. With the Fermi level at the valence-band top, the formation energy came out at −0.77 eV or less at a charge of +2, 2.01 eV or less at +1 and 4.82 eV or less at 0. A bound isn't a run's energy, but that of the next charge with a weakly bound carrier added.", "O₂ is taken as no richer than at 1000 K and 1 bar, and all else is at 0 K. With the Fermi level less than 1.38 eV above the valence-band top its energy is below zero, so it would form until it had pushed the Fermi level back."]}, "run_times": {"this_property": ["Our DFT code, r²SCAN single point, 2 runs (13 atoms): 8 s (60 k-points) and 14 s (240 k-points) on 4 vCPUs (Intel Xeon 6975P-C).", "Our DFT code, r²SCAN single point with band energies, 3 runs (13 atoms): from 10 s (60 k-points, bands at 10 k-points) to 32 s (60 k-points, bands at 116 k-points) on 4 vCPUs, summing to 56 s.", "Our DFT code, HSE06 single point (13 atoms, 60 k-points): 39 s on 16 vCPUs (AMD EPYC).", "Our DFT code, r²SCAN DFPT Γ-point phonons, permittivity and Born charges with their ground state (13 atoms, 84 k-points, further k-points of its own for the field's response): 1.9 min on 4 vCPUs (Intel Xeon Platinum 8488C).", "pydefect, finite-size charge corrections, 12 runs: 2 s each on 4 vCPUs (AMD EPYC), summing to 24 s.", "Our DFT code, r²SCAN+rVV10 single point, 4 runs (1 k-point): from 16 s (65 atoms) to 45 s (66 atoms, spin-polarised, charged cell) on 4 vCPUs (Intel Xeon), summing to 1.8 min.", "Our DFT code, r²SCAN+rVV10 single point with band energies (13 atoms, 135 k-points, bands at 4 k-points): 10 s on 4 vCPUs (Intel Xeon).", "Its runs, timed or not, include those on the perfect crystal, and any on an element, but not those behind its hull of competing phases."]}}